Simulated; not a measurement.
{"formula": "NH4Cl", "space_group": "P-43m", "property": "relaxed structure and ground state", "method": {"name": "BEEF-vdW", "program": "VASP 6.6.1", "in_general": "The crystal is relaxed with density functional theory in VASP, a plane-wave PAW code, using BEEF-vdW, a nonlocal van der Waals functional that was trained on molecules, solids and surfaces, with spin. DFT starts from a learned potential's guess (PET-MAD or PET-OMat) where that lies near the starting structure, and from the starting structure too where the guess goes far. A few collinear magnetic orders are tried wherever a moment survives, and the relaxation keeps the starting symmetry unless such an order lowers it. All this is at 0 K, for perfectly ordered crystals, without zero-point energy, spin–orbit coupling or a Hubbard U. VASP gives the energies, forces and stresses, and our own optimiser moves the atoms and the cell, with the stress corrected for the finite cutoff.", "caveats": ["At room temperature it is cubic, with its NH₄ ions in two orientations at random. This is the cubic form that it takes when cold, in which they all have the same."]}, "values": {"volume_Å3_per_atom": 10.27, "density_g_per_cm3": 1.44, "formation_energy_eV_per_atom": -0.552, "band_gap_eV": 4.9, "least_direct_gap_eV": 4.93, "magnetic_order": "none"}, "structure": {"cell": {"a": 3.95}, "sites": [["N", "1a", 0, 0, 0], ["H", "4e", 0.1506, 0.1506, 0.1506], ["Cl", "1b", 0.5, 0.5, 0.5]], "relaxed_in": "BEEF-vdW", "starting_structure": "a calculated one from the Materials Project", "before_relaxation": {"space_group": "P-43m", "cell": {"a": 3.809}, "sites": [["N", "1a", 0, 0, 0], ["H", "4e", 0.1567, 0.1567, 0.1567], ["Cl", "1b", 0.5, 0.5, 0.5]]}}, "notes_on_the_results": {"notes": ["Relaxed NH₄Cl: space group P-43m, 6 atoms in the primitive cell, 10.27 Å³ per atom, 1.44 g/cm³", "Neighbours: N has 4 H at 1.03 Å. H has 1 N at 1.03 Å, and faces 1 Cl at 2.39 Å (N–H···Cl 180°). Cl has 4 H at 2.39 Å.", "The strongest bonds, judged by their lengths, form separate NH₄ groups and single Cl atoms, and the shortest contact between those is H–Cl at 2.39 Å. Between atoms other than H it is N–Cl at 3.42 Å.", "Formation energy: −0.552 eV per atom, from N₂ molecules, H₂ molecules and Cl₂ molecules.", "Magnetism: no moments survive from a start with parallel spins.", "Band gap (BEEF-vdW): 4.90 eV, indirect, from M to Γ. The least direct gap is 4.93 eV, at Γ."]}, "run_times": {"this_calculation": ["VASP, BEEF-vdW single point (6 atoms, 5×5×5 k-mesh, spin-polarised, light settings): 13 s on 16 vCPUs (AMD EPYC).", "The learned potential PET-OMat, finite-difference Hessian to precondition DFT's relaxation, 2 runs (6 atoms): 6 s each on 4 vCPUs (Intel Xeon).", "VASP, BEEF-vdW relaxation, 2 runs (6 atoms): 31 s (5×5×5 k-mesh, 4 steps) and 33 s (500 k-points, 3 steps) on 16 vCPUs (AMD EPYC).", "VASP, BEEF-vdW single point with band energies (6 atoms, 128 k-points, bands at 50 k-points): 15 s on 16 vCPUs (AMD EPYC).", "Together these used 25 vCPU-minutes."]}}